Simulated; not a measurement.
{"material": "amorphous Zr₈₁Hf₁₉ oxide", "family": "amorphous high-κ oxides", "design": {"base": "Zr", "second": "Hf", "second_percent": 19, "third": null, "third_percent": 0, "fourth": null, "fourth_percent": 0, "nitrogen": 0}, "nominal_atomic_percent": {"Hf": 6.33, "O": 66.67, "Zr": 27.0}, "method": "The learned potential PET-MAD-S 1.6 cooled 6 melts of about 100 atoms (starting temperature 3300 to 4200 K) at 74 to 240 K/ps, with its pressure corrected to DFT's, to 45% of their starting temperature, and then to 300 K in a few ps. r²SCAN+rVV10 then relaxed each glass's atoms and volume at 0 K. Springs kept the hot anions from pairing. So fast a quench leaves more disorder than a real glass has, and the composition may really crystallise or unmix. VASP then calculated the cells in r²SCAN+rVV10 at one k-point, without spin. A cell counts as relaxed if no force is over 0.15 eV/Å. A learned potential proposes how the ions follow a strain or a field, and directions in which it slides are pinned. That can leave one cell's modulus a fifth too high. The moduli are Voigt's averages, an upper bound. Neighbours are counted within 1.32 times the cation's usual distance to its three nearest anions, and their means are over the cations. The mean bond length averages each kind of bond's median. The formation energy is from the elements' crystals and molecules, whose runs had their own cutoff and k-meshes, with no correction. The electrons' responses are plain r²SCAN's. The spectrum is of independent electrons on a finer mesh, with the empty bands raised by HSE06's shift. Tauc's line is fitted where α is 30,000 to 200,000 per cm, and no gap is given where it ends well below the cells' lowest transitions. The index is at 633 nm, from ε∞ in a finite field, with that spectrum's dispersion.", "check_against_measurements": {"summary": "Against measurements on dense films and bulk glasses of oxides and oxynitrides, this method's mean error, and its root-mean-square error in a change, were: density 1% low and 5% (45 cases); Young's modulus 18% low and 21% (29 cases); index 1% high and 3% (34 cases); dielectric constant κ 3% low and 37% (76 cases); Tauc gap 13% low and 23% (31 cases, and 1 with no value). Over amorphous materials of all sorts, they were 1% high and 2% for 50 bond lengths, and 1% high and 13% for 53 coordination numbers. No formation energy or thermal conductivity was compared.", "properties": {"density": {"bar": "met", "least_change_taken_as_resolved": "12%"}, "Young's modulus": {"bar": "missed, with an error in a change of 21% (23% among films), against a bar of 11% and 64% for predicting no change", "least_change_taken_as_resolved": "26%"}, "refractive index": {"bar": "missed, with an error in a change of 4.1% among films, against a bar of 3.5% and 19% for predicting no change", "least_change_taken_as_resolved": "7%"}, "dielectric constant κ": {"bar": "missed, with an error in a change of 37% (45% among films), against a bar of 15% and 90% for predicting no change", "least_change_taken_as_resolved": "57%"}, "Tauc gap": {"bar": "missed, with an error in a change of 23%, against a bar of 9% and 39% for predicting no change", "least_change_taken_as_resolved": "26%"}, "mean bond length": {"bar": "missed, with an error in a change of 2.7% among films, against a bar of 2% and 22% for predicting no change", "least_change_taken_as_resolved": "4%"}, "mean coordination number": {"bar": "missed, with an error in a change of 13% (15% among films), against a bar of 10% and 69% for predicting no change", "least_change_taken_as_resolved": "17%"}}}, "known_limit": "In the comparison with measurements, five of nine films with much La or Zr had a calculated κ of 1.6 to 1.8 times the measured one, though two of LaLuO₃ had a third too little. So a rise in κ that comes from adding either may not be real.", "density_g_per_cm3": {"mean": 6.27, "standard_error": 0.042, "cells": 6}, "youngs_modulus_gpa": {"mean": 132.998, "standard_error": 5.838, "cells": 6}, "refractive_index": {"mean": 2.178, "standard_error": 0.011, "cells": 4}, "static_dielectric_constant": {"mean": 23.116, "standard_error": 0.924, "cells": 4}, "tauc_gap_ev": {"mean": 5.178, "standard_error": 0.051, "cells": 4}, "mean_coordination": {"mean": 6.53, "standard_error": 0.057, "cells": 6}, "mean_bond_length_angstrom": {"mean": 2.13, "standard_error": 0.002, "cells": 6}, "formation_energy_ev_per_atom": {"mean": -3.67, "standard_error": 0.008, "cells": 6}, "reuss_lower_bound_on_youngs_modulus_gpa": 112.118, "neighbours": {"Hf": {"O": {"number": 6.553, "median_distance_angstrom": 2.11}}, "O": {"Hf": {"number": 0.622, "median_distance_angstrom": 2.11}, "Zr": {"number": 2.642, "median_distance_angstrom": 2.135}}, "Zr": {"O": {"number": 6.525, "median_distance_angstrom": 2.135}}}, "spectrum": {"note": "Near and below the gap it includes the defect states that so fast a quench leaves.", "photon_energy_ev": [4.2, 4.7, 5.2, 5.7, 6.2, 6.7, 7.2, 7.7, 8.2], "epsilon_2": [0.0, 0.002, 0.049, 0.535, 1.921, 3.711, 5.134, 5.87, 6.083]}, "notes_on_the_results": {"remarks": ["2 of the 6 melts showed Bragg peaks at first, and ended amorphous only when cooled again, faster.", "HSE06's highest filled and lowest empty levels at Γ, which may be a defect's, lie 4.79, 5.02, 5.24, 5.06 eV apart in the cells. It puts the six levels on each side of the gap 1.13 eV further apart, on average, than r²SCAN does.", "Tauc's line is fitted to the cells' mean r²SCAN spectrum of independent electrons, raised by that much, where α is 30,000 to 200,000 cm⁻¹. α first reaches 10,000 cm⁻¹ at 5.35 eV and 100,000 cm⁻¹ at 5.90 eV.", "The cells' own indices are 2.197, 2.157, 2.197, 2.163, and those cells' mean density is 6.261 g/cm³."]}, "run_times": ["melt and quench on the learned potential PET-MAD-S 1.6 (with VASP's single points, to correct its pressure), 3 runs (99 atoms): 5,859 to 12,877 s each on 4 vCPUs (AMD EPYC).", "r²SCAN+rVV10 relaxation in VASP, 6 runs (99 to 102 atoms): 316 to 995 s each on 16 vCPUs (AMD EPYC, Intel Xeon).", "r²SCAN response to a field in VASP, 4 runs (99 to 102 atoms): 1,379 to 2,149 s each on 16 vCPUs (AMD EPYC, Intel Xeon).", "r²SCAN+rVV10 force constants in VASP, 4 runs (99 to 102 atoms): 480 to 807 s each on 16 vCPUs (AMD EPYC, Intel Xeon).", "r²SCAN+rVV10 elastic constants in VASP, 6 runs (99 to 102 atoms): 892 to 1,606 s each on 16 vCPUs (AMD EPYC, Intel Xeon).", "HSE06 levels in VASP, 4 runs (99 to 102 atoms): 186 to 292 s each on 16 vCPUs (AMD EPYC, Intel Xeon).", "r²SCAN optical spectrum in VASP, 4 runs (99 to 102 atoms): 581 to 999 s each on 16 vCPUs (AMD EPYC, Intel Xeon).", "melt and quench on the learned potential PET-MAD-S 1.6, 3 runs (99 to 102 atoms): 3,690 to 4,208 s each on 4 vCPUs (Intel Xeon)."]}